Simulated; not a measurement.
{"formula": "SrSnO3", "space_group": "I4/mcm", "property": "electric field gradients and quadrupole couplings", "method": {"name": "r²SCAN", "program": "dft", "known_error": "In our tests on 74 crystals, 83 quadrupole couplings of various elements lay typically 10% from the measured ones, and within 25% four times in five, though small ones can be far off."}, "notes": ["The gradients are for atoms at rest. Vzz is the tensor's principal value of largest size. A coupling is the size of eQVzz/h, for the isotope's tabulated quadrupole moment Q (Stone, IAEA, INDC(NDS)-0833, 2021). A site's number counts its element's sites in the structure's order.", "Spin–orbit coupling is left out, which can move the gradients at and beside Sn. In our tests it moved some heavy elements' by next to nothing, and Bi's in Bi₂Se₃ by over half.", "The remaining notes are on the crystal's structure and ground state.", "A real form can lie above another if it is made at high pressure or temperature. DFT can also misrank two forms, as r²SCAN puts rutile above anatase, and hcp Co above bcc.", "The gap in r²SCAN is typically 20 to 30% too narrow, by our tests."], "structure": {"cell": {"a": 5.675, "c": 8.225}, "sites": [["Sr", "4b", 0, 0.5, 0.25], ["Sn", "4c", 0, 0, 0], ["O", "4a", 0, 0, 0.25], ["O", "8h", 0.1978, 0.6978, 0]], "relaxed_in": "r²SCAN", "starting_structure": "a calculated one from the Materials Project"}, "values": {"sites": {"Sr": {"Vzz_1e21_V_per_m2": -6.15, "asymmetry": 0.0, "isotope": "87Sr", "quadrupole_coupling_size_MHz": 45.4, "highest_NQR_line_MHz": 7.56}, "Sn": {"Vzz_1e21_V_per_m2": 1.5, "asymmetry": 0.0}, "O1": {"Vzz_1e21_V_per_m2": 9.11, "asymmetry": 0.0, "Vzz_axis": "along c (towards a neighbouring Sn)", "isotope": "17O", "quadrupole_coupling_size_MHz": 5.64, "highest_NQR_line_MHz": 1.69}, "O2": {"Vzz_1e21_V_per_m2": 9.35, "asymmetry": 0.01, "Vzz_axis": "at right angles to c (towards a neighbouring Sn)", "isotope": "17O", "quadrupole_coupling_size_MHz": 5.79, "highest_NQR_line_MHz": 1.74}}}, "measured": ["Measured on SrSnO3 (Pnma): field gradient asymmetry 0.73 (for Sr, by nuclear magnetic resonance).", "Measured on SrSnO3 (Pnma): quadrupole coupling 31.6 MHz (for Sr, for ⁸⁷Sr, by nuclear magnetic resonance)."], "ground_state": {"method": "r²SCAN", "program": "dft", "energy_above_hull_meV_per_atom": 7, "magnetic_order": "none"}, "notes_on_the_results": {"notes": ["By Löwdin's projections, O1's p orbital along the axis of Vzz holds 1.54 electrons, and the two across it 1.78 each on average; O2's p orbital along the axis of Vzz holds 1.54 electrons, and the two across it 1.78 each on average. These counts move charge from anions to cations, so they compare only between sites with like neighbours, and to about 0.03 electron. They can explain a change of tens of percent in a gradient, but no smaller one.", "The remaining notes are on the crystal's structure and ground state.", "The crystal lies 7 meV per atom above another structure of this formula, a measured one (COD 9014162) in space group Pnma."]}, "run_times": {"this_property": ["r²SCAN single point with electric field gradients (10 atoms, 7×7×7 k-mesh): 9 s on 4 vCPUs (AMD EPYC).", "r²SCAN single point (10 atoms, 7×7×7 k-mesh): 11 s on 4 vCPUs (AMD EPYC).", "Together these used 80 vCPU-seconds."]}}